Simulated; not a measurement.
{"formula": "V3P", "space_group": "P4_2/n", "property": "relaxed structure and formation energy", "method": {"name": "r²SCAN", "program": "dft", "known_error": "On compounds other than oxides and halides in our tests, it missed measured formation enthalpies by 0.06 eV per atom and volumes by 1.6% on average. Its competing phases and elements may have used any of our builds. Put on one zero, their energies agreed within 0.13 meV per atom in nine of ten, but about one magnetic run in fifty ended in another state."}, "notes": ["A learned potential took the relaxation's first steps, and DFT finished it. No distortion of lower symmetry was looked for, except any that an order of spins or orbitals brings, so the crystal may be unstable against one.", "The hull is built from a list of measured and predicted phases of these elements, in the same method. Most of those were relaxed by a learned potential and then loosely by DFT, which in a few left the potential's cell as it was.", "In our tests the cohesive energies of 22 transition metals missed by 0.4 eV per atom on average, and a compound carries its elements' errors in proportion.", "The states at the Fermi level are averaged over about 0.1 eV.", "A label such as V1 counts that element's sites, in the structure's order.", "The formation energy is relative to bcc V and black P (measured enthalpies usually start from red P or else from white P, which lies higher)."], "caution": "Some of these results are doubtful; see the notes after them.", "values": {"formation_energy_eV_per_atom": -0.736, "energy_above_hull_meV_per_atom": 0, "cohesive_energy_eV_per_atom": 5.09, "band_gap_eV": 0.0, "states_at_fermi_level_per_eV_per_atom": 0.64, "unenhanced_sommerfeld_coefficient_mJ_per_K2_per_mol_of_atoms": 1.52, "density_g_per_cm3": 5.99, "volume_Å3_per_atom": 12.73, "magnetic_order": "none", "dimensions_of_bonding": 3, "is_polar": false, "nearest_neighbours_Å": {"V–V": 2.3, "V–P": 2.35}, "neighbours": {"V1": "3 P (1 at 2.35, 1 at 2.42 and 1 at 2.66 Å) and 11 V at 2.57 to 3.19 Å [1 more P at 3.31 Å]", "V2": "4 P (1 at 2.35, 2 at 2.42 and 1 at 2.44 Å) and 11 V at 2.59 to 3.19 Å", "V3": "12 V (1 at 2.30 and 11 at 2.74 to 2.93 Å) and 2 P at 2.37 and 2.40 Å", "P": "9 V at 2.35 to 2.66 Å"}, "lowest_mixture_of_other_formulas": [{"formula": "V2P", "space_group": "Pnma", "share_of_atoms": 0.75, "formation_energy_eV_per_atom": -0.871, "structure_is_from": "the Materials Project"}, {"formula": "V", "share_of_atoms": 0.25}], "energy_above_that_mixture_meV_per_atom": -82}, "structure": {"origin_choice": 2, "cell": {"a": 9.289, "c": 4.722}, "sites": [["V", "8g", 0.0342, 0.5555, 0.2397], ["V", "8g", 0.1023, 0.2388, 0.0142], ["V", "8g", 0.1581, 0.6673, 0.73], ["P", "8g", 0.042, 0.2282, 0.5169]], "relaxed_in": "r²SCAN", "before_relaxation": {"source": "a calculated one from the Materials Project", "space_group": "P4_2/n", "origin_choice": 2, "cell": {"a": 9.299, "c": 4.721}, "sites": [["V", "8g", 0.0346, 0.5543, 0.2402], ["V", "8g", 0.1022, 0.2399, 0.0131], ["V", "8g", 0.1585, 0.6669, 0.7316], ["P", "8g", 0.0419, 0.2298, 0.5156]]}}, "notes_on_the_results": {"notes": ["Through its 3 P, V1 shares edges with 3 V, and corners with 18 V (V–P–V 66 to 140°). Through its 4 P, V2 shares edges with 7 V, and corners with 18 V (V–P–V 68 to 153°). Through its 2 P, V3 shares corners with 16 V (V–P–V 66 to 147°).", "Another structure of this formula, one built by analogy in space group I-4, lies 16 meV per atom above the crystal.", "Not all of this formula's structures in our list were calculated, and another may lie nearer to the crystal in energy than the one that is 16 meV per atom higher.", "The relaxed crystal is itself among the listed phases, one from the Materials Project, and the Materials Project or the COD lists a sample in its space group.", "No lower state came from starting with parallel or opposed spins."]}, "run_times": {"relaxation_and_ground_state": ["The learned potential PET-OMat, first guess at the structure, which DFT may not use (32 atoms): 10 s on 4 vCPUs (AMD EPYC).", "r²SCAN single point (32 atoms, 24 k-points, spin-polarised): 46 s on 4 vCPUs (AMD EPYC).", "r²SCAN single point, 21 runs: from 9 s (32 atoms, 80 k-points, light settings) to 61 s (32 atoms, 80 k-points, spin-polarised, light settings) on 16 vCPUs (AMD EPYC), summing to 11 min.", "r²SCAN relaxation (32 atoms, 90 k-points, 7 steps): 29 s on 16 vCPUs (AMD EPYC).", "r²SCAN single point with band energies (32 atoms, 108 k-points, bands at 97 k-points): 42 s on 16 vCPUs (AMD EPYC).", "Together these used 3.4 vCPU-hours."]}}